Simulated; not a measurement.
{"formula": "Sr6Zn2Al", "space_group": "Immm", "property": "relaxed structure and formation energy", "method": {"name": "r²SCAN", "program": "dft", "known_error": "On alloys and other crystals with few anions or none in our tests, it missed measured formation enthalpies by 0.05 eV per atom and volumes by 1.5% on average. Its competing phases and elements may have used any of our builds. Put on one zero, their energies agreed within 0.13 meV per atom in nine of ten, but about one magnetic run in fifty ended in another state."}, "notes": ["A learned potential took the relaxation's first steps, and DFT finished it. No distortion of lower symmetry was looked for, except any that an order of spins or orbitals brings, so the crystal may be unstable against one.", "The hull is built from a list of measured and predicted phases of these elements, in the same method. Most of those were relaxed by a learned potential and then loosely by DFT, which in a few left the potential's cell as it was.", "The states at the Fermi level are averaged over about 0.1 eV.", "A label such as Sr1 counts that element's sites, in the structure's order.", "The formation energy is relative to fcc Sr (ferromagnetic in r²SCAN, unlike the real metal; the moments lower that metal by about 8 meV per Sr atom), hcp Zn and fcc Al.", "Our list of phases has no other structure of this formula, so none was compared.", "r²SCAN can give a metal moments that are too large, or that the real one lacks, and can choose the wrong order."], "values": {"formation_energy_eV_per_atom": -0.113, "energy_above_hull_meV_per_atom": 34, "cohesive_energy_eV_per_atom": 2.04, "band_gap_eV": 0.0, "states_at_fermi_level_per_eV_per_atom": 0.66, "unenhanced_sommerfeld_coefficient_mJ_per_K2_per_mol_of_atoms": 1.55, "density_g_per_cm3": 3.3, "volume_Å3_per_atom": 38.19, "magnetic_order": "ferrimagnetic", "kind_of_order_is_decided_in_this_method": true, "net_moment_μB_per_formula_unit": 0.05, "dimensions_of_bonding": 3, "is_polar": false, "nearest_neighbours_Å": {"Zn–Zn": 2.54, "Sr–Zn": 3.28, "Sr–Al": 3.53}, "neighbours": {"Sr1": "2 Zn at 3.28 and 3.91 Å, 2 Al at 3.53 and 3.54 Å and 9 Sr at 4.02 to 4.20 Å", "Sr2": "3 Zn (1 at 3.29 and 2 at 3.40 Å), 8 Sr (1 at 3.79, 3 at 4.02 and 4 at 4.20 Å) and 1 Al at 3.82 Å", "Sr3": "3 Zn (2 at 3.34 and 1 at 3.37 Å), 1 Al at 3.53 Å and 7 Sr at 3.92 to 4.20 Å", "Zn1": "8 Sr (2 at 3.28, 2 at 3.37 and 4 at 3.40 Å)", "Zn2": "1 Zn at 2.54 Å and 8 Sr (2 at 3.29, 4 at 3.34 and 2 at 3.91 Å)", "Al1": "8 Sr (4 at 3.54 and 4 at 3.82 Å)", "Al2": "8 Sr at 3.53 Å"}, "shortest_distances_of_other_pairs_Å": {"Zn–Al": 3.61}, "lowest_mixture_of_other_formulas": [{"formula": "SrZn", "space_group": "Pnma", "share_of_atoms": 0.444, "formation_energy_eV_per_atom": -0.201, "structure_is_from": "the Materials Project"}, {"formula": "Sr", "share_of_atoms": 0.318}, {"formula": "Sr8Al7", "space_group": "P2_13", "share_of_atoms": 0.238, "formation_energy_eV_per_atom": -0.244, "structure_is_from": "the Materials Project"}], "energy_above_that_mixture_meV_per_atom": 34}, "structure": {"cell": {"a": 10.647, "b": 11.179, "c": 11.551}, "sites": [["Sr", "8l", 0, 0.318, 0.2494], ["Sr", "8m", 0.1886, 0, 0.164], ["Sr", "8n", 0.2754, 0.3248, 0], ["Zn", "4g", 0, 0.1771, 0], ["Zn", "4i", 0, 0, 0.3901], ["Al", "2b", 0, 0.5, 0.5], ["Al", "2d", 0.5, 0, 0.5]], "relaxed_in": "r²SCAN", "before_relaxation": {"source": "a calculated one from the Alexandria database", "space_group": "Immm", "cell": {"a": 10.672, "b": 11.21, "c": 11.484}, "sites": [["Sr", "8l", 0, 0.3153, 0.2507], ["Sr", "8m", 0.1959, 0, 0.1663], ["Sr", "8n", 0.2708, 0.3243, 0], ["Zn", "4g", 0, 0.1693, 0], ["Zn", "4i", 0, 0, 0.3868], ["Al", "2b", 0, 0.5, 0.5], ["Al", "2d", 0.5, 0, 0.5]]}}, "run_times": {"relaxation_and_ground_state": ["The learned potential PET-MAD, first guess at the structure, which DFT may not use (18 atoms): 11 s on 4 vCPUs (AMD EPYC).", "r²SCAN single point, 2 runs (18 atoms): 16 s (72 k-points, light settings) and 87 s (16 k-points, spin-polarised) on 4 vCPUs (AMD EPYC).", "r²SCAN single point, 10 runs (spin-polarised, light settings): from 31 s (18 atoms, 72 k-points) to 2.5 min (72 atoms, 16 k-points) on 16 vCPUs (AMD EPYC), summing to 11 min.", "r²SCAN relaxation, 8 runs (spin-polarised): from 72 s (18 atoms, 192 k-points, 2 steps) to 9.1 min (72 atoms, 48 k-points, 3 steps) on 16 vCPUs (AMD EPYC), summing to 27 min.", "r²SCAN single point with band energies (18 atoms, 192 k-points, bands at 70 k-points, spin-polarised): 98 s on 16 vCPUs (AMD EPYC).", "Together these used 11 vCPU-hours."]}}